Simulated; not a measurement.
{"formula": "TiNbMn2", "space_group": "P4/mmm", "property": "relaxed structure and formation energy", "method": {"name": "r²SCAN", "program": "dft", "known_error": "On magnetic metals in our tests, it missed measured formation enthalpies by 0.08 eV per atom and volumes by 2% on average. Its competing phases and elements may have used any of our builds. Put on one zero, their energies agreed within 0.13 meV per atom in nine of ten, but about one magnetic run in fifty ended in another state."}, "notes": ["A learned potential took the relaxation's first steps, and DFT finished it. No distortion of lower symmetry was looked for, except any that an order of spins or orbitals brings, so the crystal may be unstable against one.", "In our tests the cohesive energies of 22 transition metals missed by 0.4 eV per atom on average, and a compound carries its elements' errors in proportion.", "The states at the Fermi level are averaged over about 0.1 eV.", "The formation energy is relative to ω-Ti (lower in r²SCAN than its usual form), bcc Nb and antiferromagnetic δ-Mn (lower in r²SCAN than its usual form).", "r²SCAN can give a metal moments that are too large, or that the real one lacks, and can choose the wrong order."], "values": {"formation_energy_eV_per_atom": -0.056, "energy_above_hull_meV_per_atom": 44, "cohesive_energy_eV_per_atom": 4.45, "band_gap_eV": 0.0, "states_at_fermi_level_per_eV_per_atom": 0.51, "unenhanced_sommerfeld_coefficient_mJ_per_K2_per_mol_of_atoms": 1.2, "density_g_per_cm3": 7.58, "volume_Å3_per_atom": 13.73, "magnetic_order": "ferrimagnetic", "kind_of_order_is_decided_in_this_method": true, "net_moment_μB_per_formula_unit": 0.62, "dimensions_of_bonding": 3, "is_polar": false, "nearest_neighbours_Å": {"Nb–Mn": 2.61, "Ti–Mn": 2.61}, "neighbours": {"Ti": "8 Mn at 2.61 Å, 4 Nb at 3.01 Å and 2 Ti at 3.02 Å", "Nb": "8 Mn at 2.61 Å, 4 Ti at 3.01 Å and 2 Nb at 3.02 Å", "Mn": "4 Ti at 2.61 Å, 4 Nb at 2.61 Å and 6 Mn (4 at 3.01 and 2 at 3.02 Å)"}, "lowest_mixture_of_other_formulas": [{"formula": "TiMn2", "space_group": "P6_3/mmc", "share_of_atoms": 0.75, "formation_energy_eV_per_atom": -0.134, "structure_is_from": "the Materials Project"}, {"formula": "Nb", "share_of_atoms": 0.25}], "energy_above_that_mixture_meV_per_atom": 44}, "structure": {"cell": {"a": 4.264, "c": 3.021}, "sites": [["Ti", "1a", 0, 0, 0], ["Nb", "1c", 0.5, 0.5, 0], ["Mn", "2e", 0, 0.5, 0.5]], "relaxed_in": "r²SCAN", "before_relaxation": {"source": "a calculated one from the Open Quantum Materials Database", "space_group": "P4/mmm", "cell": {"a": 4.256, "c": 3.017}, "sites": [["Ti", "1a", 0, 0, 0], ["Nb", "1c", 0.5, 0.5, 0], ["Mn", "2e", 0, 0.5, 0.5]]}}, "notes_on_the_results": {"notes": ["The hull is built from a list of measured and predicted phases of these elements, in the same method. Most of those were relaxed by a learned potential and then loosely by DFT, which in a few left the potential's cell as it was. Where a further search of such a phase's structure and magnetic order ended lower and lowers the hull, that result counts.", "Another structure of this formula, one built by analogy with a form of TiTaMn₂, in space group Fm-3m, lies 9 meV per atom below the crystal. That structure has a formation energy of −0.065 eV per atom and 13.7 Å³ per atom, and is listed with 4 atoms in its primitive cell. On its own mesh of k-points, that structure's gap is zero in r²SCAN."]}, "run_times": {"relaxation_and_ground_state": ["The learned potential PET-OMat, first guess at the structure, which DFT may not use (4 atoms): 9 s on 4 vCPUs (AMD EPYC).", "r²SCAN single point, 3 runs (4 atoms, spin-polarised): from 11 s (160 k-points) to 17 s (512 k-points, light settings) on 4 vCPUs (AMD EPYC), summing to 44 s.", "r²SCAN relaxation (4 atoms, 648 k-points, spin-polarised, 5 steps): 17 s on 4 vCPUs (AMD EPYC).", "r²SCAN relaxation (4 atoms, 3,630 k-points, spin-polarised, 5 steps): 17 s on 16 vCPUs (AMD EPYC).", "r²SCAN single point, 18 runs (light settings): from 5 s (4 atoms, 504 k-points, spin-polarised) to 22 s (8 atoms, 256 k-points, spin-polarised) on 4 vCPUs (AMD EPYC), summing to 3.3 min.", "r²SCAN single point with band energies (4 atoms, 3,630 k-points, bands at 354 k-points, spin-polarised): 11 s on 16 vCPUs (AMD EPYC).", "Together these used 25 vCPU-minutes."]}}